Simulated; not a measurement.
{"formula": "La2ZnPtO6", "space_group": "P2_1/c", "property": "point defect", "of": {"defect": "La vacancy"}, "method": {"name": "HSE06 supercell at one k-point, with the atoms held where r²SCAN left them after a search in PBEsol, and corrected for its size", "program": "VASP 6.6.1, with our DFT code for the band gap and the permittivities, and pydefect 0.10.1 for the correction", "known_error": "This sort of defect wasn't checked systematically, but donors' levels deeper than 0.1 eV were 0.3 eV from measured ones on average, and anion vacancies' 0.5 eV; it binds localised holes less deeply than our study in r²SCAN, by up to 2 eV in the widest gaps."}, "notes": ["Charges from +1 to −3 were calculated, in a supercell of 80 atoms whose images lie 11.2 Å apart. There, at one mean-value k-point, away from Γ, VASP relaxed 53 defect structures with PBEsol, and then, with r²SCAN, the best at each charge that the defect held. A relaxation stops, often at its first step in the second functional, once it is predicted to gain under 4 meV more in the first or 8 meV in the second, and that gain is counted. One that runs out of steps may have up to 50 meV left. The size correction (after Kumagai and Oba) uses a static permittivity of 20 to 21 by axis.", "At a charge of −1 or above, the vacancy's holes can bond the anions around it in many ways. So further starting structures brought those anions together, or moved one towards the empty site. The most promising new structures, if any, were also relaxed in r²SCAN, and count where it finds them clearly lower. A still lower one isn't ruled out.", "In such a compound of Pt, HSE06's gap may be too wide as well as too narrow, and the levels' depths err with it.", "The remaining notes are on the crystal's structure and ground state.", "The gap of an oxide of Zn, Cd, In or tetravalent Sn in r²SCAN is often half the real one."], "caution": "Some of these results are doubtful; see the notes after them.", "values": {"host_band_gap_eV": 3.35, "stable_charges": null, "transition_levels": [{"charges": "0/-1", "above_valence_band_eV": null, "below_conduction_band_eV": null}, {"charges": "-1/-2", "above_valence_band_eV": null, "below_conduction_band_eV": null}, {"charges": "-2/-3", "above_valence_band_eV": 0.8, "below_conduction_band_eV": 2.54}]}, "structure": {"cell": {"a": 5.591, "b": 5.7, "c": 9.703, "beta": 125.19}, "sites": [["La", "4e", 0.2607, 0.0494, 0.7495], ["Zn", "2a", 0, 0, 0], ["Pt", "2d", 0.5, 0, 0.5], ["O", "4e", 0.1648, 0.0213, 0.2525], ["O", "4e", 0.2553, 0.7037, 0.0464], ["O", "4e", 0.3462, 0.2106, 0.0475]], "relaxed_in": "r²SCAN", "starting_structure": "a calculated one from the Open Quantum Materials Database"}, "ground_state": {"method": "r²SCAN", "program": "our DFT code", "energy_above_hull_meV_per_atom": 0, "magnetic_order": "none"}, "notes_on_the_results": {"notes": ["VASP then ran HSE06 on two of the defect's structures and on the perfect cell, with the atoms held. Those are the states that were stable in r²SCAN or might become so, and the hybrid hasn't tested any other charge. The valence-band top is the perfect cell's highest level, moved by r²SCAN's step from its k-point to the true top, and the gap of 3.3 eV is HSE06's by our DFT code. These values leave out spin–orbit coupling, which narrows the ground state's gap by 0.10 eV.", "As the Fermi level rises through the gap, the defect's charge seems to go from 0 to −1, then −2, then −3. (0/−1) isn't settled: at a charge of 0, a further hole may well be held like the one before it, but this method can't show by how much. (−1/−2) isn't settled: at a charge of −1, a further hole may well be held like the one before it, but this method can't show by how much. (−2/−3) lies 0.80 eV above the valence-band top and 2.54 eV below the conduction-band bottom. It isn't known whether the defect can turn positive.", "Counting from the valence-band top, the study from r²SCAN's energies, in the same gap, has (0/−1) not settled; (−1/−2) not settled; (−2/−3) at 0.88 eV. That study's energy at a charge of −2 isn't plain r²SCAN's, whose self-interaction tends to spread a carrier. The trapped hole's energy is taken from its orbital, as calculated in the same structure without that carrier. Not all of that study's levels are settled.", "At a charge of −3, its 8 nearest O (at first 2.40 to 2.80 Å away) move about 0.2 Å outwards. At a charge of −2, with one unpaired electron and 79% of the atoms' spin on one O and one Pt, its 8 nearest O (at first 2.40 to 2.80 Å away) move about 0.2 Å outwards.", "With self-interaction taken out, the study in r²SCAN traps a hole 0.88 eV from the valence-band top, at a charge of −2. Methods can differ by half an eV or more on such a carrier, even on one structure."]}, "run_times": {"this_property": ["Our DFT code, r²SCAN single point (20 atoms, 36 k-points): 14 s on 4 vCPUs (AMD EPYC).", "Our DFT code, HSE06 single point (20 atoms, 32 k-points): 90 s on 16 vCPUs (AMD EPYC).", "Our DFT code, r²SCAN single point with band energies (20 atoms, 72 k-points, bands at 4 k-points): 20 s on 4 vCPUs (AMD EPYC).", "Our DFT code, r²SCAN DFPT Γ-point phonons, permittivity and Born charges with their ground state (20 atoms, 75 k-points, further k-points of its own for the field's response): 84 s on 16 vCPUs (AMD EPYC).", "pydefect, finite-size charge corrections, 69 runs: 2 to 7 s each on 4 vCPUs, summing to 3.5 min.", "Its runs, timed or not, include those on the perfect crystal, and the semilocal search for the defect's structures."]}}